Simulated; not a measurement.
{"formula": "CdIn4P4Se", "space_group": "R3m", "property": "Raman spectrum", "method": {"name": "harmonic modes at Γ, from force constants by displacements in r²SCAN+rVV10, and Born charges and Raman tensors by perturbation theory in r²SCAN, with Placzek's formula for a powder's areas at 532 nm and 300 K, off resonance", "program": "The DFT code, with our own scripts for the modes, their symmetries and their areas", "known_error": "In our tests on 40 insulators, half of 110 measured Raman lines were met within 1.4%, and nine in ten within 7%; the line of largest area was the one that is measured strongest in 8 of 10 crystals (whose spectra we took from memory), and no efficiency was set against a measured one."}, "notes": ["Strongest means of largest area. Widths aren't calculated, and a narrow line may stand taller.", "Only a few kinds of bond are examined in naming a mode's motion, so it may also stretch others.", "Stability away from Γ wasn't calculated."], "caution": "Some of these results are doubtful; see the notes after them.", "values": {"lines_allowed_by_symmetry": 18, "strongest_line_cm-1": 301, "strongest_line_percent_of_area": 29, "strongest_line_efficiency_1e-9_per_cm_per_sr": 720, "total_efficiency_1e-9_per_cm_per_sr": 2500, "lines": [{"frequency_cm-1": 32, "symmetry": "E", "area_percent_of_strongest": null, "kinetic_energy_and_motion": "Cd 46%, In 24%, Se 24%"}, {"frequency_cm-1": 36, "symmetry": "E", "area_percent_of_strongest": null, "kinetic_energy_and_motion": "In 79%, P 19%"}, {"frequency_cm-1": 46, "symmetry": "E", "area_percent_of_strongest": null, "kinetic_energy_and_motion": "In 78%, P 18%"}, {"frequency_cm-1": 52, "symmetry": "E", "area_percent_of_strongest": "<1", "kinetic_energy_and_motion": "In 82%, P 18%"}, {"frequency_cm-1": 90, "symmetry": "A1", "area_percent_of_strongest": 4, "kinetic_energy_and_motion": "In 71%, Se 17%"}, {"frequency_cm-1": 92, "symmetry": "A1", "area_percent_of_strongest": 10, "kinetic_energy_and_motion": "In 55%, Cd 29%, P 15%"}, {"frequency_cm-1": 147, "symmetry": "A1", "area_percent_of_strongest": 14, "kinetic_energy_and_motion": "In 60%, Cd 30%"}, {"frequency_cm-1": 152, "symmetry": "A1", "area_percent_of_strongest": "<1", "kinetic_energy_and_motion": "In 83%"}, {"frequency_cm-1": 160, "symmetry": "E", "area_percent_of_strongest": 30, "kinetic_energy_and_motion": "Se 64%, Cd 36%"}, {"frequency_cm-1": 217, "symmetry": "A1", "area_percent_of_strongest": 72, "kinetic_energy_and_motion": "Se 62%, In 32%"}, {"frequency_cm-1": 301, "symmetry": "E", "area_percent_of_strongest": 100, "kinetic_energy_and_motion": "P 79%, In 20%; stretches In–P"}, {"frequency_cm-1": 302, "symmetry": "A1", "area_percent_of_strongest": 40, "kinetic_energy_and_motion": "P 81%, In 16%; stretches In–P"}, {"frequency_cm-1": 305, "symmetry": "E", "area_percent_of_strongest": 26, "kinetic_energy_and_motion": "P 80%, In 20%; stretches In–P"}, {"frequency_cm-1": 308, "symmetry": "E", "area_percent_of_strongest": "<1", "kinetic_energy_and_motion": "P 82%, In 18%; stretches In–P"}, {"frequency_cm-1": 311, "symmetry": "E", "area_percent_of_strongest": 5, "kinetic_energy_and_motion": "P 82%, In 18%; stretches In–P"}, {"frequency_cm-1": 326, "symmetry": "A1", "area_percent_of_strongest": 3, "kinetic_energy_and_motion": "P 94%; stretches In–P"}, {"frequency_cm-1": 328, "symmetry": "A1", "area_percent_of_strongest": 7, "kinetic_energy_and_motion": "P 90%; stretches In–P"}, {"frequency_cm-1": 331, "symmetry": "A1", "area_percent_of_strongest": 30, "kinetic_energy_and_motion": "P 85%"}], "optical_modes_by_where_symmetry_allows_them": {"Raman and infrared": "9A1 + 9E"}, "mean_electronic_permittivity": 9.11}, "structure": {"cell": {"a": 4.178, "c": 51.618}, "sites": [["Cd", "3a", 0, 0, 0], ["In", "3a", 0, 0, 0.1957], ["In", "3a", 0, 0, 0.3977], ["In", "3a", 0, 0, 0.5945], ["In", "3a", 0, 0, 0.7967], ["P", "3a", 0, 0, 0.0484], ["P", "3a", 0, 0, 0.2455], ["P", "3a", 0, 0, 0.4475], ["P", "3a", 0, 0, 0.8464], ["Se", "3a", 0, 0, 0.645]], "relaxed_in": "r²SCAN+rVV10", "starting_structure": "a calculated one, made by putting other elements into a structure from the Materials Project or the Crystallography Open Database and relaxing it with the learned potential PET-OMat"}, "ground_state": {"method": "r²SCAN+rVV10", "program": "dft", "energy_above_hull_meV_per_atom": 11, "magnetic_order": "none"}, "notes_on_the_results": {"notes": ["Its lines under 50 cm⁻¹ aren't counted among the strongest, in the shares or in the efficiencies. They lie close to the laser's own line, and their areas go nearly as the inverse square of an unsure frequency. As calculated, and in percent of the strongest line above 50 cm⁻¹, those areas are 14 at 32, under 1 at 36 and 3 at 46 cm⁻¹.", "The line at 217 cm⁻¹ is 72% as strong as the strongest, so the calculation's error could make them change places.", "A spectrum might not resolve the strongest and the line at 301.9 cm⁻¹. As one line, they would have an efficiency of 1011 × 10⁻⁹ per cm and steradian, but only vibrations that symmetry makes equal count as one line here.", "With a least direct gap of only 0.89 eV in r²SCAN+rVV10, the Raman strengths are rough, and in our test a gap of 1.2 eV gave ZnO the wrong strongest line. They grow fast as a gap narrows, so any error in the gap shows in them, and a laser of 2.33 eV that is near the real gap, or above it, gives other strengths, by resonance.", "Polar modes are given at their transverse frequencies, with only the Raman area that is scattered within about 15 cm⁻¹ of those. Their longitudinal and oblique waves scatter at other frequencies, up to 339 cm⁻¹, and are left out of the lines, the total and the shares.", "The remaining notes are on the crystal's structure and ground state.", "At its size, the gap in r²SCAN+rVV10 is typically 20 to 40% too narrow, by our tests, and can be under half the real one."]}, "run_times": {"this_property": ["r²SCAN+rVV10 finite-difference Γ-point phonons with their ground state (10 atoms, 121 k-points): 78 s on 16 vCPUs (AMD EPYC).", "r²SCAN DFPT permittivity and Born charges with their ground state (10 atoms, 121 k-points, 484-point k-mesh for the density and further k-points of its own for the field's response): 80 s on 16 vCPUs (AMD EPYC).", "r²SCAN DFPT Raman tensors and χ⁽²⁾ with their ground state (10 atoms, 49 k-points, 392-point k-mesh for the density and further k-points of its own for the field's response): 7.5 min on 16 vCPUs (AMD EPYC).", "Together these used 2.7 vCPU-hours."]}}